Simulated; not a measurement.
{"formula": "SiP", "space_group": "Cmc2_1", "property": "Raman spectrum", "method": {"name": "harmonic modes at Γ, from force constants by displacements in r²SCAN+rVV10, and Born charges and Raman tensors by perturbation theory in r²SCAN, with Placzek's formula for a powder's areas at 532 nm and 300 K, off resonance", "program": "The DFT code, with our own scripts for the modes, their symmetries and their areas", "known_error": "In our tests on 40 insulators, half of 110 measured Raman lines were met within 1.4%, and nine in ten within 7%; the line of largest area was the one that is measured strongest in 8 of 10 crystals (whose spectra we took from memory), and no efficiency was set against a measured one."}, "notes": ["Strongest means of largest area. Widths aren't calculated, and a narrow line may stand taller.", "Only a few kinds of bond are examined in naming a mode's motion, so it may also stretch others.", "Polar modes are given at their transverse frequencies, with only the Raman area that is scattered within about 15 cm⁻¹ of those. Their longitudinal and oblique waves scatter at other frequencies, and are left out of the lines, the total and the shares.", "The remaining notes are on the crystal's structure and ground state.", "The gap in r²SCAN+rVV10 is typically 20 to 30% too narrow, by our tests."], "caution": "Some of these results are doubtful; see the notes after them.", "values": {"lines_allowed_by_symmetry": 69, "strongest_line_cm-1": 262, "strongest_line_percent_of_area": 44, "strongest_line_efficiency_1e-9_per_cm_per_sr": 3800, "total_efficiency_1e-9_per_cm_per_sr": 8600, "lines": [{"frequency_cm-1": 30, "symmetry": "A2", "area_percent_of_strongest": null, "kinetic_energy_and_motion": "P 52%, Si 48%"}, {"frequency_cm-1": 41, "symmetry": "A1", "area_percent_of_strongest": null, "kinetic_energy_and_motion": "P 51%, Si 49%"}, {"frequency_cm-1": 53, "symmetry": "B2", "area_percent_of_strongest": "<1", "kinetic_energy_and_motion": "P 52%, Si 48%"}, {"frequency_cm-1": 100, "symmetry": "B2", "area_percent_of_strongest": 10, "kinetic_energy_and_motion": "P 55%, Si 45%"}, {"frequency_cm-1": 107, "symmetry": "A1", "area_percent_of_strongest": 4, "kinetic_energy_and_motion": "P 56%, Si 44%"}, {"frequency_cm-1": 114, "symmetry": "B1", "area_percent_of_strongest": "<1", "kinetic_energy_and_motion": "P 54%, Si 46%"}, {"frequency_cm-1": 114, "symmetry": "A2", "area_percent_of_strongest": "<1", "kinetic_energy_and_motion": "P 54%, Si 46%"}, {"frequency_cm-1": 116, "symmetry": "A1", "area_percent_of_strongest": "<1", "kinetic_energy_and_motion": "P 53%, Si 47%"}, {"frequency_cm-1": 122, "symmetry": "B2", "area_percent_of_strongest": "<1", "kinetic_energy_and_motion": "P 52%, Si 48%"}, {"frequency_cm-1": 135, "symmetry": "A1", "area_percent_of_strongest": "<1", "kinetic_energy_and_motion": "P 58%, Si 42%"}, {"frequency_cm-1": 143, "symmetry": "B2", "area_percent_of_strongest": 5, "kinetic_energy_and_motion": "P 56%, Si 44%"}, {"frequency_cm-1": 143, "symmetry": "A2", "area_percent_of_strongest": 1, "kinetic_energy_and_motion": "P 54%, Si 46%"}, {"frequency_cm-1": 144, "symmetry": "B1", "area_percent_of_strongest": 8, "kinetic_energy_and_motion": "P 54%, Si 46%"}, {"frequency_cm-1": 147, "symmetry": "A2", "area_percent_of_strongest": "<1", "kinetic_energy_and_motion": "P 52%, Si 48%"}, {"frequency_cm-1": 148, "symmetry": "B1", "area_percent_of_strongest": 1, "kinetic_energy_and_motion": "P 52%, Si 48%"}, {"frequency_cm-1": 165, "symmetry": "A1", "area_percent_of_strongest": 2, "kinetic_energy_and_motion": "P 61%, Si 39%"}, {"frequency_cm-1": 170, "symmetry": "B1", "area_percent_of_strongest": 3, "kinetic_energy_and_motion": "P 54%, Si 46%"}, {"frequency_cm-1": 170, "symmetry": "A2", "area_percent_of_strongest": "<1", "kinetic_energy_and_motion": "P 54%, Si 46%"}, {"frequency_cm-1": 172, "symmetry": "B2", "area_percent_of_strongest": 9, "kinetic_energy_and_motion": "P 61%, Si 39%"}, {"frequency_cm-1": 176, "symmetry": "A2", "area_percent_of_strongest": "<1", "kinetic_energy_and_motion": "P 53%, Si 47%"}, {"frequency_cm-1": 176, "symmetry": "B1", "area_percent_of_strongest": "<1", "kinetic_energy_and_motion": "P 53%, Si 47%"}, {"frequency_cm-1": 187, "symmetry": "A1", "area_percent_of_strongest": "<1", "kinetic_energy_and_motion": "P 50%, Si 50%"}, {"frequency_cm-1": 190, "symmetry": "B2", "area_percent_of_strongest": 5, "kinetic_energy_and_motion": "P 53%, Si 47%"}, {"frequency_cm-1": 219, "symmetry": "B2", "area_percent_of_strongest": "<1", "kinetic_energy_and_motion": "P 75%, Si 25%"}, {"frequency_cm-1": 232, "symmetry": "A1", "area_percent_of_strongest": "<1", "kinetic_energy_and_motion": "P 77%, Si 23%"}, {"frequency_cm-1": 239, "symmetry": "B2", "area_percent_of_strongest": "<1", "kinetic_energy_and_motion": "Si 59%, P 41%"}, {"frequency_cm-1": 245, "symmetry": "A1", "area_percent_of_strongest": "<1", "kinetic_energy_and_motion": "Si 59%, P 41%"}, {"frequency_cm-1": 255, "symmetry": "B2", "area_percent_of_strongest": "<1", "kinetic_energy_and_motion": "P 82%, Si 18%"}, {"frequency_cm-1": 262, "symmetry": "A1", "area_percent_of_strongest": 100, "kinetic_energy_and_motion": "P 82%, Si 18%"}, {"frequency_cm-1": 291, "symmetry": "A1", "area_percent_of_strongest": "<1", "kinetic_energy_and_motion": "P 82%, Si 18%"}, {"frequency_cm-1": 297, "symmetry": "B2", "area_percent_of_strongest": "<1", "kinetic_energy_and_motion": "P 82%, Si 18%"}, {"frequency_cm-1": 307, "symmetry": "B2", "area_percent_of_strongest": "<1", "kinetic_energy_and_motion": "P 93%"}, {"frequency_cm-1": 308, "symmetry": "A1", "area_percent_of_strongest": 37, "kinetic_energy_and_motion": "P 93%"}, {"frequency_cm-1": 361, "symmetry": "B2", "area_percent_of_strongest": "<1", "kinetic_energy_and_motion": "P 70%, Si 30%"}, {"frequency_cm-1": 362, "symmetry": "A1", "area_percent_of_strongest": "<1", "kinetic_energy_and_motion": "P 70%, Si 30%"}, {"frequency_cm-1": 393, "symmetry": "B2", "area_percent_of_strongest": "<1", "kinetic_energy_and_motion": "P 70%, Si 30%; stretches Si–P"}, {"frequency_cm-1": 395, "symmetry": "A1", "area_percent_of_strongest": 1, "kinetic_energy_and_motion": "P 70%, Si 30%; stretches Si–P"}, {"frequency_cm-1": 401, "symmetry": "A1", "area_percent_of_strongest": "<1", "kinetic_energy_and_motion": "P 55%, Si 45%"}, {"frequency_cm-1": 401, "symmetry": "B2", "area_percent_of_strongest": "<1", "kinetic_energy_and_motion": "P 55%, Si 45%"}, {"frequency_cm-1": 440, "symmetry": "A2", "area_percent_of_strongest": "<1", "kinetic_energy_and_motion": "Si 52%, P 48%; stretches Si–P"}, {"frequency_cm-1": 441, "symmetry": "B1", "area_percent_of_strongest": "<1", "kinetic_energy_and_motion": "Si 51%, P 49%; stretches Si–P"}, {"frequency_cm-1": 442, "symmetry": "B1", "area_percent_of_strongest": "<1", "kinetic_energy_and_motion": "Si 54%, P 46%; stretches Si–P"}, {"frequency_cm-1": 443, "symmetry": "A2", "area_percent_of_strongest": "<1", "kinetic_energy_and_motion": "Si 53%, P 47%; stretches Si–P"}, {"frequency_cm-1": 449, "symmetry": "A2", "area_percent_of_strongest": "<1", "kinetic_energy_and_motion": "Si 54%, P 46%; stretches Si–P"}, {"frequency_cm-1": 450, "symmetry": "B1", "area_percent_of_strongest": "<1", "kinetic_energy_and_motion": "Si 54%, P 46%; stretches Si–P"}, {"frequency_cm-1": 458, "symmetry": "A2", "area_percent_of_strongest": "<1", "kinetic_energy_and_motion": "Si 54%, P 46%; stretches Si–P"}, {"frequency_cm-1": 458, "symmetry": "B1", "area_percent_of_strongest": "<1", "kinetic_energy_and_motion": "Si 54%, P 46%; stretches Si–P"}, {"frequency_cm-1": 458, "symmetry": "A1", "area_percent_of_strongest": 1, "kinetic_energy_and_motion": "Si 70%, P 30%; stretches Si–P"}, {"frequency_cm-1": 458, "symmetry": "B2", "area_percent_of_strongest": 1, "kinetic_energy_and_motion": "Si 70%, P 30%; stretches Si–P"}, {"frequency_cm-1": 466, "symmetry": "A2", "area_percent_of_strongest": 2, "kinetic_energy_and_motion": "Si 54%, P 46%; stretches Si–P"}, {"frequency_cm-1": 467, "symmetry": "B1", "area_percent_of_strongest": 3, "kinetic_energy_and_motion": "Si 54%, P 46%; stretches Si–P"}, {"frequency_cm-1": 468, "symmetry": "B2", "area_percent_of_strongest": "<1", "kinetic_energy_and_motion": "Si 66%, P 34%; stretches Si–P"}, {"frequency_cm-1": 470, "symmetry": "A1", "area_percent_of_strongest": "<1", "kinetic_energy_and_motion": "Si 67%, P 33%; stretches Si–P"}, {"frequency_cm-1": 470, "symmetry": "B1", "area_percent_of_strongest": "<1", "kinetic_energy_and_motion": "Si 52%, P 48%; stretches Si–P"}, {"frequency_cm-1": 471, "symmetry": "A2", "area_percent_of_strongest": "<1", "kinetic_energy_and_motion": "Si 52%, P 48%; stretches Si–P"}, {"frequency_cm-1": 484, "symmetry": "B2", "area_percent_of_strongest": "<1", "kinetic_energy_and_motion": "Si 66%, P 34%; stretches Si–P"}, {"frequency_cm-1": 484, "symmetry": "A1", "area_percent_of_strongest": "<1", "kinetic_energy_and_motion": "Si 64%, P 36%; stretches Si–P"}, {"frequency_cm-1": 493, "symmetry": "B2", "area_percent_of_strongest": "<1", "kinetic_energy_and_motion": "Si 69%, P 31%; stretches Si–P"}, {"frequency_cm-1": 493, "symmetry": "A1", "area_percent_of_strongest": 2, "kinetic_energy_and_motion": "Si 69%, P 31%; stretches Si–P"}, {"frequency_cm-1": 500, "symmetry": "B2", "area_percent_of_strongest": "<1", "kinetic_energy_and_motion": "Si 66%, P 34%; stretches Si–P"}, {"frequency_cm-1": 502, "symmetry": "A1", "area_percent_of_strongest": "<1", "kinetic_energy_and_motion": "Si 69%, P 31%; stretches Si–P"}, {"frequency_cm-1": 503, "symmetry": "A1", "area_percent_of_strongest": 4, "kinetic_energy_and_motion": "Si 64%, P 36%; stretches Si–P"}, {"frequency_cm-1": 504, "symmetry": "B2", "area_percent_of_strongest": 7, "kinetic_energy_and_motion": "Si 64%, P 36%; stretches Si–P"}, {"frequency_cm-1": 517, "symmetry": "A1", "area_percent_of_strongest": 4, "kinetic_energy_and_motion": "Si 82%, P 18%; stretches Si–Si and Si–P"}, {"frequency_cm-1": 517, "symmetry": "B2", "area_percent_of_strongest": "<1", "kinetic_energy_and_motion": "Si 82%, P 18%; stretches Si–Si and Si–P"}, {"frequency_cm-1": 539, "symmetry": "A1", "area_percent_of_strongest": "<1", "kinetic_energy_and_motion": "Si 81%, P 19%; stretches Si–P and Si–Si"}, {"frequency_cm-1": 543, "symmetry": "B2", "area_percent_of_strongest": "<1", "kinetic_energy_and_motion": "Si 82%, P 18%; stretches Si–P and Si–Si"}, {"frequency_cm-1": 553, "symmetry": "B2", "area_percent_of_strongest": "<1", "kinetic_energy_and_motion": "Si 85%; stretches Si–Si and Si–P"}, {"frequency_cm-1": 553, "symmetry": "A1", "area_percent_of_strongest": 7, "kinetic_energy_and_motion": "Si 85%; stretches Si–Si and Si–P"}], "optical_modes_by_where_symmetry_allows_them": {"Raman": "12A2", "Raman and infrared": "23A1 + 11B1 + 23B2"}, "mean_electronic_permittivity": 8.45}, "structure": {"cell": {"a": 3.518, "b": 20.508, "c": 13.829}, "sites": [["Si", "4a", 0, 0.0599, 0], ["Si", "4a", 0, 0.1707, 0.0416], ["Si", "4a", 0, 0.202, 0.6129], ["Si", "4a", 0, 0.205, 0.4438], ["Si", "4a", 0, 0.4326, 0.9288], ["Si", "4a", 0, 0.4356, 0.0981], ["P", "4a", 0, 0.0004, 0.6401], ["P", "4a", 0, 0.1138, 0.3521], ["P", "4a", 0, 0.2311, 0.9018], ["P", "4a", 0, 0.3106, 0.6423], ["P", "4a", 0, 0.3444, 0.1897], ["P", "4a", 0, 0.4589, 0.3993]], "relaxed_in": "r²SCAN+rVV10", "starting_structure": "a measured one from the Crystallography Open Database"}, "measured": ["The measured highest Raman-active phonon that isn't an LO mode is 554 cm⁻¹, by Raman scattering, on thin flakes (Xie et al., Nanoscale, 2023).", "A measured frequency includes anharmonicity, which a harmonic one leaves out, and a mode that the measurement doesn't see can lie higher."], "ground_state": {"method": "r²SCAN+rVV10", "program": "dft", "energy_above_hull_meV_per_atom": 0, "magnetic_order": "none"}, "notes_on_the_results": {"notes": ["Its lines under 50 cm⁻¹ aren't counted among the strongest, in the shares or in the efficiencies. They lie close to the laser's own line, and their areas go nearly as the inverse square of an unsure frequency. As calculated, and in percent of the strongest line above 50 cm⁻¹, those areas are 10 at 30 and 4 at 41 cm⁻¹.", "In the vibration at 262 cm⁻¹, with the largest move of an atom taken as 0.1 Å, the first-order changes of length include 0.00 to +0.05 Å for Si–P (2.26 to 2.30 Å long, and changing most at 2.26) and −0.02 to +0.08 Å for Si–Si (2.34 Å long).", "For the three strongest lines above 50 cm⁻¹, the sites with at least 15% of the kinetic energy are: P5 (26%) and P2 (24%) in the A1 line at 262 cm⁻¹; P1 (25%), P3 (24%), P6 (22%) and P4 (22%) in the A1 line at 308 cm⁻¹; none in the B2 line at 100 cm⁻¹. An element's sites are numbered in the structure's order.", "With a least direct gap of only 1.56 eV in r²SCAN+rVV10, the Raman strengths are rough, and in our test a gap of 1.2 eV gave ZnO the wrong strongest line. They grow fast as a gap narrows, so any error in the gap shows in them, and a laser of 2.33 eV that is near the real gap, or above it, gives other strengths, by resonance.", "A separate calculation of its harmonic spectrum, by frozen waves, found no imaginary mode at its own wavevectors."]}, "run_times": {"this_property": ["r²SCAN+rVV10 finite-difference Γ-point phonons with their ground state (24 atoms, 40 k-points): 4.5 min on 16 vCPUs (AMD EPYC).", "r²SCAN DFPT permittivity and Born charges with their ground state (24 atoms, 40 k-points, further k-points of its own for the field's response): 90 s on 16 vCPUs (AMD EPYC).", "r²SCAN DFPT Raman tensors and χ⁽²⁾ with their ground state (24 atoms, 20 k-points, 135-point k-mesh for the density and further k-points of its own for the field's response): 14 min on 16 vCPUs (AMD EPYC).", "Together these used 5.3 vCPU-hours."]}}